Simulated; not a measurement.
{"formula": "CrO2", "space_group": "P4_2/mnm", "property": "magnetic ground state among collinear orders", "method": {"name": "r²SCAN+U (U = 1 eV on Cr)", "program": "dft", "known_error": "On oxides and halides with a U in our tests, it told rightly whether a magnet has a net moment or is an antiferromagnet in 158 of 184, missed measured ordered moments by 0.3 μB on average, and gave an order to 10 of 11 that really have none."}, "notes": ["The moments are spins alone, and a site's is that within a sphere whose radius is about 0.4 of its atom's shortest bond.", "The polarisation is averaged over about 0.1 eV."], "caution": "Some of these results are doubtful; see the notes after them.", "values": {"magnetic_order": "ferromagnetic", "kind_of_order_is_decided_in_this_method": true, "net_moment_μB_per_formula_unit": 2.0, "magnetisation_T": 0.82, "site_moments_μB": {"Cr": 1.91, "O": -0.16}, "spin_polarisation_at_fermi_level_percent": 100, "whole_band_gap_of_the_insulating_spin_eV": 2.99, "list_of_orders": [{"order": "parallel spins", "energy_meV_per_magnetic_atom": 0}, {"order": "spins opposed in half of the Cr–Cr pairs at 2.93 Å, 1/4 at 3.44 Å and none at 4.41 Å", "energy_meV_per_magnetic_atom": 85}, {"order": "spins opposed in half of the Cr–Cr pairs at 2.93 Å, 1/4 at 3.44 Å and 1/4 at 4.41 Å", "energy_meV_per_magnetic_atom": 90}, {"order": "spins opposed in none of the Cr–Cr pairs at 2.93 Å, half at 3.44 Å and half at 4.41 Å", "energy_meV_per_magnetic_atom": 106}, {"order": "spins opposed in all of the Cr–Cr pairs at 2.93 Å, half at 3.44 Å and all at 4.41 Å", "energy_meV_per_magnetic_atom": 183}]}, "measured": ["The measured magnetic order is ferromagnetic (quoted by Lewis et al., arXiv:mtrl-th/9608006, 1996).", "The measured net moment is about 2 μB per formula unit, at 10 K, by magnetometry, on a powder (Wang et al., Nano-Micro Letters, 2014).", "A real order can be non-collinear, or repeat over a longer distance than any of the few arrangements that are calculated.", "A measured moment includes the orbital part, which a calculation without spin–orbit coupling leaves out.", "Measured: saturation magnetisation 0.647 T (rutile, 293 K).", "Measured: saturation moment per atom 0.677 μB (0 K).", "Measured: saturation moment per atom 0.667 μB (tetragonal, low temperature)."], "structure": {"cell": {"a": 4.41, "c": 2.925}, "sites": [["Cr", "2a", 0, 0, 0], ["O", "4f", 0.3025, 0.3025, 0]], "relaxed_in": "r²SCAN+U (U = 1 eV on Cr)", "starting_structure": "a measured one from the Crystallography Open Database"}, "ground_state": {"method": "r²SCAN+U", "program": "dft", "energy_above_hull_meV_per_atom": 0}, "notes_on_the_results": {"notes": ["By their coarse meshes of k-points, the list's energies can be several meV off.", "This is the lowest state found from 16 collinear starts. The list's distances and energies, per Cr, are from rougher runs with fewer k-points, on the structure relaxed from parallel spins. With the two compared states relaxed and with the full k-points, the best other state of short period (spins opposed in all of the pairs at 2.93 Å, half at 3.44 Å and half at 4.41 Å) lies 167 meV per Cr higher. An order that turns over less often, as with two layers up and two down, lies closer to parallel spins, at +75 meV per Cr with the full k-points, but isn't counted as the best other state. The list leaves out further states, from +176 up.", "The electrons with a U may settle in several states, and this is the lowest that a search found in this cell.", "It is a half-metal, with its gap in the minority spin.", "The crystal comes out as a metal with its U, which suits insulators: a U favours moments, and an order of charges or orbitals that would open a gap can be missed."]}}